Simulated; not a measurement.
{"formula": "La2MnPt4Ga3", "space_group": "P-4m2", "property": "altermagnetism and spin splitting", "method": {"name": "r²SCAN", "program": "dft", "known_error": "Its classing of a given order agreed with a second analysis for all 137 antiferromagnets in our tests, so it is as sure as the calculated order and structure."}, "notes": ["In the calculated order, spins are opposed in all of the Mn–Mn pairs at 4.23 Å and in none at 5.98 Å. The real crystal's pattern can be another.", "The values leave out spin–orbit coupling.", "The remaining notes are on the crystal's structure and ground state.", "r²SCAN can give a metal moments that are too large, or that the real one lacks, and can choose the wrong order."], "structure": {"cell": {"a": 4.227, "c": 10.912}, "sites": [["La", "2g", 0, 0.5, 0.2503], ["Mn", "1a", 0, 0, 0], ["Pt", "1c", 0.5, 0.5, 0.5], ["Pt", "1d", 0, 0, 0.5], ["Pt", "2g", 0, 0.5, 0.8607], ["Ga", "1b", 0.5, 0.5, 0], ["Ga", "2g", 0, 0.5, 0.6289]], "relaxed_in": "r²SCAN", "starting_structure": "a calculated one from the Alexandria database"}, "values": {"is_altermagnet": false, "largest_spin_moment_within_a_sphere_μB": 3.98}, "ground_state": {"method": "r²SCAN", "program": "dft", "energy_above_hull_meV_per_atom": 25, "magnetic_order": "antiferromagnetic"}, "notes_on_the_results": {"notes": ["It isn't an altermagnet, since a translation takes one spin's atoms to the other's, which makes the two spins' bands the same at every k-point. None of the orders that were searched is one."]}}